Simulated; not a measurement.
{"formula": "Sc2RhPdAl4", "space_group": "Amm2", "property": "orbital make-up of the electronic states", "method": {"name": "r²SCAN, with Löwdin's projections of the states", "program": "our DFT code", "known_error": "In our tests on 61 crystals, our DFT code and VASP agreed within 0.05 eV on a centre and 1 point on a share nine times in ten, but another choice of orbitals often changes a share by 10 to 60% of itself, and typically moves a centre by 0.1 eV, or by 0.3 for an early metal's d and 0.7 for a metal's p."}, "notes": ["Our DFT code projects the states on free atoms' orbitals, made orthogonal by Löwdin's method, and our own script averages over energy, so counts and shares are approximate.", "A shell's centre is the mean energy of the middle 80% of its filled states, over all its element's atoms, and its marks are the means around their 10% and 90% points. Its count includes its share of the bonds, so a formally empty shell has one too.", "Energies are from the Fermi level, and states are counted down to −12 eV, or −17 for Sc 3d and Al 3p. A shell may have gaps between its marks, so its centre is a mean and needn't be a level. Weight in a distant band can pull a mark far out, and the centre too.", "Densities of states are of both spins, and are converged to about 5%, except beside narrow peaks and in dips. Those at the Fermi level are averaged over about 0.1 eV, so beside a steep edge they take in its tail.", "The rest of the states lies in shells that aren't named, such as most elements' outer s, or in no orbital, as between the atoms. Most metals' empty p shells aren't projected on, so their neighbours' counts and shares take in part of that weight.", "The d shell of Sc is wide enough to take in part of the neighbours' states, so its weight in the filled states and at the Fermi level can be too high."], "structure": {"cell": {"a": 6.844, "b": 4.164, "c": 9.62}, "sites": [["Sc", "2a", 0, 0, 0], ["Sc", "2b", 0.5, 0, 0.1416], ["Rh", "2a", 0, 0, 0.2773], ["Pd", "2b", 0.5, 0, 0.8602], ["Al", "4c", 0.1962, 0, 0.7118], ["Al", "4c", 0.2993, 0, 0.4273]], "relaxed_in": "r²SCAN", "starting_structure": "a calculated one from the Open Quantum Materials Database"}, "values": {"filled_shells": {"Sc 3d": {"electrons_per_atom": 1.8, "centre_eV": -1.94, "lower_mark_eV": -5.3, "upper_mark_eV": -0.2}, "Rh 4d": {"electrons_per_atom": 8.5, "centre_eV": -2.9, "lower_mark_eV": -4.5, "upper_mark_eV": -1.4}, "Pd 4d": {"electrons_per_atom": 9.3, "centre_eV": -4.16, "lower_mark_eV": -5.4, "upper_mark_eV": -2.6}, "Al 3p": {"electrons_per_atom": 2.3, "centre_eV": -3.0, "lower_mark_eV": -6.5, "upper_mark_eV": -0.5}}, "states_at_the_fermi_level_per_eV_per_atom": 0.57, "mean_states_per_eV_per_atom_in_ranges_from_the_fermi_level": {"−1.5 to 0 eV": 0.56, "−0.3 to 0 eV": 0.57, "0 to 0.3 eV": 0.47, "0 to 1.5 eV": 0.49}, "shares_at_the_fermi_level_percent": {"Sc 3d": 43, "Al 3p": 35, "Rh 4d": 7, "Pd 4d": 3, "the rest": 12}, "states_at_the_fermi_level_per_eV_per_atom_of_its_element": {"Sc 3d": 0.97, "Rh 4d": 0.34, "Pd 4d": 0.15, "Al 3p": 0.39}}, "ground_state": {"method": "r²SCAN", "program": "our DFT code", "energy_above_hull_meV_per_atom": 36, "magnetic_order": "none"}, "notes_on_the_results": {"notes": ["Within 1.5 eV of the Fermi level the density of states, per eV and atom and averaged over about 0.1 eV, is highest (1.02) at +1.35 eV. Within 1.5 eV of the Fermi level it is lowest (0.25) at +0.65 eV."]}, "run_times": {"this_property": ["Our DFT code, r²SCAN single point with density of states (8 atoms, 405 k-points, 2,890-point k-mesh for the density of states): 39 s on 16 vCPUs (AMD EPYC)."]}}